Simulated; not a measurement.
{"formula": "La5Zn2Sn", "space_group": "I4/mcm", "property": "shifts of the vibrations at Γ with pressure", "method": {"name": "harmonic modes at Γ, from force constants by displacements in r²SCAN, in cells with 2% less and more volume, with the shape and atoms relaxed, in the same magnetic order", "program": "The DFT code, with our own scripts for the modes and their slopes", "known_error": "In our only test on a metal, Sb, the slope was nearly twice the measured one, while in 14 insulators without moments, half of 62 measured slopes, all under 10 cm⁻¹ per GPa, were met within 0.4."}, "notes": ["A Grüneisen parameter is −d ln ν/d ln V, and a slope is that times the frequency over the bulk modulus, both at zero pressure and 0 K.", "Under 50 cm⁻¹ neither a Grüneisen parameter nor a slope counts as a value, since a small error in the forces can change them much.", "In our tests, two codes' Grüneisen parameters differed by up to 0.15 for lines above 170 cm⁻¹, and mostly by up to 0.4 for those from 90 to 150, and none under 90 was compared. For a line near 90 cm⁻¹ that pressure softens fast, they were −5.9 and −4.4.", "In our tests on 20 non-magnetic metals in r²SCAN, 1.5 times the k-points along each axis changed the highest line's Grüneisen parameter by 3% or less in 18, and by 10 and 14% in the other two.", "The k-points can move a metal's low modes far: in our tests a denser mesh raised one by half in one metal, and made a large imaginary one real in another.", "The values leave out spin–orbit coupling.", "The remaining notes are on the crystal's structure and ground state.", "r²SCAN can give a metal moments that are too large, or that the real one lacks, and can choose the wrong order."], "caution": "Some of these results are doubtful; see the notes after them.", "structure": {"cell": {"a": 8.634, "c": 13.303}, "sites": [["La", "4c", 0, 0, 0], ["La", "16l", 0.1572, 0.6572, 0.3548], ["Zn", "8h", 0.1377, 0.6377, 0], ["Sn", "4a", 0, 0, 0.25]], "relaxed_in": "r²SCAN", "starting_structure": "a measured one from the Crystallography Open Database"}, "values": {"highest_mode_slope_cm-1_per_GPa": 4.1, "highest_mode_gruneisen_parameter": 1.3, "least_gruneisen_parameter_of_modes_from_50_cm-1": -1.4, "modes": [{"frequency_cm-1": 24, "symmetry": "A2u", "allowed_in": "infrared", "gruneisen_parameter": null, "slope_cm-1_per_GPa": null, "kinetic_energy_and_motion": "La 78%, Sn 19%"}, {"frequency_cm-1": 37, "symmetry": "B1u", "allowed_in": "neither Raman nor infrared", "gruneisen_parameter": null, "slope_cm-1_per_GPa": null, "kinetic_energy_and_motion": "La 62%, Zn 38%"}, {"frequency_cm-1": 43, "symmetry": "Eg", "allowed_in": "Raman", "gruneisen_parameter": null, "slope_cm-1_per_GPa": null, "kinetic_energy_and_motion": "La 77%, Sn 19%"}, {"frequency_cm-1": 43, "symmetry": "Eu", "allowed_in": "infrared", "gruneisen_parameter": null, "slope_cm-1_per_GPa": null, "kinetic_energy_and_motion": "La 94%"}, {"frequency_cm-1": 50, "symmetry": "A1g", "allowed_in": "Raman", "gruneisen_parameter": null, "slope_cm-1_per_GPa": null, "kinetic_energy_and_motion": "La 67%, Zn 33%"}, {"frequency_cm-1": 55, "symmetry": "B2g", "allowed_in": "Raman", "gruneisen_parameter": -1.4, "slope_cm-1_per_GPa": -1.8, "kinetic_energy_and_motion": "La 81%, Zn 19%"}, {"frequency_cm-1": 57, "symmetry": "Eg", "allowed_in": "Raman", "gruneisen_parameter": 0.3, "slope_cm-1_per_GPa": 0.5, "kinetic_energy_and_motion": "La 77%, Zn 20%"}, {"frequency_cm-1": 58, "symmetry": "Eu", "allowed_in": "infrared", "gruneisen_parameter": -0.8, "slope_cm-1_per_GPa": -1.1, "kinetic_energy_and_motion": "La 68%, Sn 28%"}, {"frequency_cm-1": 69, "symmetry": "A1u", "allowed_in": "neither Raman nor infrared", "gruneisen_parameter": 2.5, "slope_cm-1_per_GPa": 4.0, "kinetic_energy_and_motion": "La 100%"}, {"frequency_cm-1": 69, "symmetry": "Eu", "allowed_in": "infrared", "gruneisen_parameter": 0.2, "slope_cm-1_per_GPa": 0.4, "kinetic_energy_and_motion": "La 91%"}, {"frequency_cm-1": 71, "symmetry": "A2g", "allowed_in": "neither Raman nor infrared", "gruneisen_parameter": 0.7, "slope_cm-1_per_GPa": 1.2, "kinetic_energy_and_motion": "La 92%"}, {"frequency_cm-1": 73, "symmetry": "B1g", "allowed_in": "Raman", "gruneisen_parameter": 1.3, "slope_cm-1_per_GPa": 2.2, "kinetic_energy_and_motion": "La 91%"}, {"frequency_cm-1": 78, "symmetry": "B2u", "allowed_in": "neither Raman nor infrared", "gruneisen_parameter": 1.3, "slope_cm-1_per_GPa": 2.3, "kinetic_energy_and_motion": "La 100%"}, {"frequency_cm-1": 81, "symmetry": "A2u", "allowed_in": "infrared", "gruneisen_parameter": 0.3, "slope_cm-1_per_GPa": 0.6, "kinetic_energy_and_motion": "La 98%"}, {"frequency_cm-1": 82, "symmetry": "Eu", "allowed_in": "infrared", "gruneisen_parameter": 0.5, "slope_cm-1_per_GPa": 0.9, "kinetic_energy_and_motion": "La 64%, Sn 27%"}, {"frequency_cm-1": 83, "symmetry": "B1u", "allowed_in": "neither Raman nor infrared", "gruneisen_parameter": 0.8, "slope_cm-1_per_GPa": 1.5, "kinetic_energy_and_motion": "La 96%"}, {"frequency_cm-1": 83, "symmetry": "Eg", "allowed_in": "Raman", "gruneisen_parameter": 0.9, "slope_cm-1_per_GPa": 1.9, "kinetic_energy_and_motion": "La 88%"}, {"frequency_cm-1": 87, "symmetry": "B2g", "allowed_in": "Raman", "gruneisen_parameter": 0.8, "slope_cm-1_per_GPa": 1.6, "kinetic_energy_and_motion": "La 98%"}, {"frequency_cm-1": 96, "symmetry": "Eg", "allowed_in": "Raman", "gruneisen_parameter": 1.9, "slope_cm-1_per_GPa": 4.3, "kinetic_energy_and_motion": "Sn 63%, La 34%"}, {"frequency_cm-1": 100, "symmetry": "A1u", "allowed_in": "neither Raman nor infrared", "gruneisen_parameter": 1.2, "slope_cm-1_per_GPa": 2.7, "kinetic_energy_and_motion": "La 100%"}, {"frequency_cm-1": 102, "symmetry": "A1g", "allowed_in": "Raman", "gruneisen_parameter": 0.6, "slope_cm-1_per_GPa": 1.5, "kinetic_energy_and_motion": "La 100%"}, {"frequency_cm-1": 107, "symmetry": "Eu", "allowed_in": "infrared", "gruneisen_parameter": 1.9, "slope_cm-1_per_GPa": 4.8, "kinetic_energy_and_motion": "La 69%, Sn 29%"}, {"frequency_cm-1": 110, "symmetry": "A2u", "allowed_in": "infrared", "gruneisen_parameter": 1.4, "slope_cm-1_per_GPa": 3.6, "kinetic_energy_and_motion": "Zn 78%, La 21%"}, {"frequency_cm-1": 112, "symmetry": "Eg", "allowed_in": "Raman", "gruneisen_parameter": 1.4, "slope_cm-1_per_GPa": 3.7, "kinetic_energy_and_motion": "Zn 72%, La 24%"}, {"frequency_cm-1": 113, "symmetry": "B1u", "allowed_in": "neither Raman nor infrared", "gruneisen_parameter": 1.9, "slope_cm-1_per_GPa": 5.0, "kinetic_energy_and_motion": "Zn 58%, La 42%"}, {"frequency_cm-1": 115, "symmetry": "A2g", "allowed_in": "neither Raman nor infrared", "gruneisen_parameter": 1.7, "slope_cm-1_per_GPa": 4.6, "kinetic_energy_and_motion": "Sn 69%, Zn 31%"}, {"frequency_cm-1": 117, "symmetry": "B1g", "allowed_in": "Raman", "gruneisen_parameter": 1.2, "slope_cm-1_per_GPa": 3.4, "kinetic_energy_and_motion": "Zn 91%"}, {"frequency_cm-1": 118, "symmetry": "Eu", "allowed_in": "infrared", "gruneisen_parameter": 1.4, "slope_cm-1_per_GPa": 3.8, "kinetic_energy_and_motion": "Zn 80%, La 19%"}, {"frequency_cm-1": 126, "symmetry": "A2g", "allowed_in": "neither Raman nor infrared", "gruneisen_parameter": 1.4, "slope_cm-1_per_GPa": 4.2, "kinetic_energy_and_motion": "Zn 63%, Sn 29%"}, {"frequency_cm-1": 128, "symmetry": "Eu", "allowed_in": "infrared", "gruneisen_parameter": 1.2, "slope_cm-1_per_GPa": 3.7, "kinetic_energy_and_motion": "Zn 77%, La 22%"}, {"frequency_cm-1": 132, "symmetry": "A2u", "allowed_in": "infrared", "gruneisen_parameter": 2.1, "slope_cm-1_per_GPa": 6.7, "kinetic_energy_and_motion": "Sn 68%, La 29%"}, {"frequency_cm-1": 133, "symmetry": "B2g", "allowed_in": "Raman", "gruneisen_parameter": 1.2, "slope_cm-1_per_GPa": 3.7, "kinetic_energy_and_motion": "Zn 80%, La 20%"}, {"frequency_cm-1": 136, "symmetry": "A1g", "allowed_in": "Raman", "gruneisen_parameter": 1.3, "slope_cm-1_per_GPa": 4.1, "kinetic_energy_and_motion": "Zn 67%, La 33%"}], "bulk_modulus_GPa": 42, "percent_change_of_axes_for_1_percent_of_volume": {"a": 0.31, "c": 0.38}}, "ground_state": {"method": "r²SCAN", "program": "dft", "energy_above_hull_meV_per_atom": 11, "magnetic_order": "ferromagnetic"}, "notes_on_the_results": {"notes": ["If it's really a metal, free electrons largely hide the infrared lines.", "Its stability away from Γ isn't settled.", "The remaining notes are on the crystal's structure and ground state.", "Its cell's c ends 7% shorter than in the measured structure from which it began, which is beyond the usual error."]}, "run_times": {"this_property": ["r²SCAN relaxation in a fixed cell, 7 runs (16 atoms, 200 k-points, spin-polarised): from 50 s (2 steps) to 82 s (3 steps) on 16 vCPUs (AMD EPYC), summing to 7.9 min.", "r²SCAN finite-difference Γ-point phonons with their ground state, 3 runs (16 atoms, 200 k-points, spin-polarised): 17 to 31 min each on 16 vCPUs (Intel Xeon), summing to 69 min.", "Together these used 20 vCPU-hours."]}}